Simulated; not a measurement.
{"formula": "Sc5RuAg4", "space_group": "P4/mmm", "property": "Mössbauer parameters", "of": {"nucleus": "99Ru"}, "method": {"name": "r²SCAN", "program": "dft", "known_error": "In our tests its isomer shifts missed 11 measured ones by 0.06 mm/s on average, of a range of 1.9."}, "notes": ["The parameters are for atoms at rest. Velocities are for the γ ray of 89.4 keV. The coupling is eQVzz, for the excited level's tabulated quadrupole moment Q of +231 mb (Stone, IAEA, INDC(NDS)-0833, 2021).", "The isomer shift is against Ru metal, from the density at the nucleus by a straight line that is fitted to the measured shifts of 11 sites. Four of those are complex ions, which we calculated in salts of our own choice. We haven't compared this nucleus's calculated couplings with measured ones."], "values": {"sites": {"Ru": {"isomer_shift_mm_per_s": -0.08, "quadrupole_coupling_mm_per_s": 0.35, "Vzz_1e21_V_per_m2": 4.48, "asymmetry": 0, "Vzz_axis": "along c"}}}, "structure": {"cell": {"a": 3.312, "c": 17.437}, "sites": [["Sc", "1a", 0, 0, 0], ["Sc", "2g", 0, 0, 0.205], ["Sc", "2g", 0, 0, 0.4133], ["Ru", "1d", 0.5, 0.5, 0.5], ["Ag", "2h", 0.5, 0.5, 0.1014], ["Ag", "2h", 0.5, 0.5, 0.3079]], "relaxed_in": "r²SCAN", "starting_structure": "a calculated one from the Alexandria database"}, "ground_state": {"method": "r²SCAN", "program": "dft", "energy_above_hull_meV_per_atom": 10, "magnetic_order": "none"}, "notes_on_the_results": {"notes": ["By Löwdin's projections, Ru's d orbitals hold 7.58 electrons, and dxy + dx²−y² − (dxz + dyz)/2 − dz² is −0.11, with z along the axis of Vzz. These counts move charge from anions to cations, so they compare only between sites with like neighbours, and to about 0.03 electron. A positive imbalance makes Vzz more positive, but uneven p orbitals, which aren't counted, often outweigh it."]}, "run_times": {"this_property": ["r²SCAN single point with electric field gradients (10 atoms, 2,028 k-points): 17 s on 16 vCPUs (AMD EPYC).", "r²SCAN single point with electric field gradients (10 atoms, 968 k-points): 41 s on 4 vCPUs (AMD EPYC).", "r²SCAN single point (10 atoms, 484 k-points): 37 s on 4 vCPUs (AMD EPYC).", "Together these used 9.7 vCPU-minutes."]}}